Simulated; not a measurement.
{"formula": "Sr2Pd3Ga4Al", "space_group": "P-4m2", "property": "orbital make-up of the electronic states", "method": {"name": "r²SCAN, with Löwdin's projections of the states", "program": "our DFT code", "known_error": "In our tests on 61 crystals, our DFT code and VASP agreed within 0.05 eV on a centre and 1 point on a share nine times in ten, but another choice of orbitals often changes a share by 10 to 60% of itself, and typically moves a centre by 0.1 eV, or by 0.3 for an early metal's d and 0.7 for a metal's p."}, "notes": ["Our DFT code projects the states on free atoms' orbitals, made orthogonal by Löwdin's method, and our own script averages over energy, so counts and shares are approximate.", "A shell's centre is the mean energy of the middle 80% of its filled states, over all its element's atoms, and its marks are the means around their 10% and 90% points. Its count includes its share of the bonds, so a formally empty shell has one too.", "Energies are from the Fermi level, and states are counted down to −12 eV, or −17 for Ga 4s, Ga 4p and Al 3p. A shell may have gaps between its marks, so its centre is a mean and needn't be a level. Weight in a distant band can pull a mark far out, and the centre too.", "Densities of states are of both spins, and are converged to about 5%, except beside narrow peaks and in dips. Those at the Fermi level are averaged over about 0.1 eV, so beside a steep edge they take in its tail.", "The rest of the states lies in shells that aren't named, such as most elements' outer s, or in no orbital, as between the atoms. Most metals' empty p shells aren't projected on, so their neighbours' counts and shares take in part of that weight.", "The empty d shell of Sr is projected on for the shares, and not for the counts.", "The d shell of Sr is wide enough to take in part of the neighbours' states, so its weight at the Fermi level can be too high."], "structure": {"cell": {"a": 4.315, "c": 10.815}, "sites": [["Sr", "2g", 0, 0.5, 0.2523], ["Pd", "1a", 0, 0, 0], ["Pd", "2g", 0, 0.5, 0.6262], ["Ga", "1c", 0.5, 0.5, 0.5], ["Ga", "1d", 0, 0, 0.5], ["Ga", "2g", 0, 0.5, 0.865], ["Al", "1b", 0.5, 0.5, 0]], "relaxed_in": "r²SCAN", "starting_structure": "a calculated one from the Alexandria database"}, "values": {"filled_shells": {"Pd 4d": {"electrons_per_atom": 9.3, "centre_eV": -3.34, "lower_mark_eV": -4.6, "upper_mark_eV": -2.0}, "Ga 4s": {"electrons_per_atom": 1.3, "centre_eV": -6.38, "lower_mark_eV": -8.6, "upper_mark_eV": -1.5}, "Ga 4p": {"electrons_per_atom": 2.3, "centre_eV": -2.66, "lower_mark_eV": -6.0, "upper_mark_eV": -0.3}, "Al 3p": {"electrons_per_atom": 2.3, "centre_eV": -3.3, "lower_mark_eV": -7.3, "upper_mark_eV": -0.6}}, "states_at_the_fermi_level_per_eV_per_atom": 0.53, "mean_states_per_eV_per_atom_in_ranges_from_the_fermi_level": {"−1.5 to 0 eV": 0.45, "−0.3 to 0 eV": 0.5, "0 to 0.3 eV": 0.51, "0 to 1.5 eV": 0.38}, "shares_at_the_fermi_level_percent": {"Ga 4p": 47, "Sr 4d": 20, "Pd 4d": 15, "Al 3p": 6, "Ga 4s": 4, "the rest": 7}, "states_at_the_fermi_level_per_eV_per_atom_of_its_element": {"Sr 4d": 0.54, "Pd 4d": 0.27, "Ga 4s": 0.057, "Ga 4p": 0.63, "Al 3p": 0.33}}, "ground_state": {"method": "r²SCAN", "program": "our DFT code", "energy_above_hull_meV_per_atom": 81, "magnetic_order": "none"}, "notes_on_the_results": {"notes": ["Within 1.5 eV of the Fermi level the density of states, per eV and atom and averaged over about 0.1 eV, is highest (0.53) at −1.05 eV. Within 1.5 eV of the Fermi level it is lowest (0.31) at +1.35 eV."]}, "run_times": {"this_property": ["Our DFT code, r²SCAN single point with density of states, 2 runs (10 atoms, 256 k-points, 1,350-point k-mesh for the density of states): 29 to 31 s each on 16 vCPUs (AMD EPYC).", "Of these, the runs added for the analysis of the shells (methods run: r²SCAN) used 7.7 vCPU-minutes.", "Of these, the runs added for the analysis of the Fermi level (methods run: r²SCAN) used 8.3 vCPU-minutes.", "A calculation may also rest on runs that weren't added for it."]}}